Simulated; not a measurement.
{"formula": "In2Te3", "space_group": "R-3m", "property": "surface energy and work function", "of": {"face": "(1 0 -1 4)", "termination": "Te, with In at 1.77 Å, Te at 3.30 Å, Te at 3.75 Å and In at 5.07 Å beneath it as cut"}, "method": {"name": "r²SCAN+rVV10 on a slab", "program": "dft", "known_error": "In our r²SCAN tests, work functions were 0.2 eV too low on average and up to 0.7 (37 faces of 16 crystals), and five elements' mean surface energies within 21% of measurement; compounds' are untested."}, "notes": ["The surface stress is rough: in our test on one face of a metal, it went from 0.8 to 1.9 N/m with the mesh and the thickness.", "Layers, chains or molecules can stay where the learned potential left them, with forces under the limit, so the outer atoms' moves are unsure.", "The cut isn't flat, but goes round some atoms.", "The cut breaks 8.5 In–Te (2.88 to 3.15 Å) bonds per nm², for the two new faces together.", "The slab is bare and stoichiometric. A learned potential (PET-OMat) chose its cut and starting positions, from which r²SCAN+rVV10 relaxed it, with its middle held. A reconstruction may have been missed, and no other thickness was tried.", "The values leave out spin–orbit coupling.", "The remaining notes are on the crystal's structure and ground state.", "A real form can lie above another if it is made at high pressure or temperature. DFT can also misrank two forms, as r²SCAN puts rutile above anatase, and hcp Co above bcc."], "caution": "The crystal's structure or ground state is in some doubt; see the notes after the results.", "values": {"surface_energy_J_per_m2": 0.54, "work_function_eV": 5.47, "tensile_surface_stress_averaged_over_directions_N_per_m": 0.6, "outer_atoms_move_out_from_slab_middle_A": {"Te": 0.14}}, "structure": {"cell": {"a": 4.265, "c": 29.46}, "sites": [["In", "6c", 0, 0, 0.3998], ["Te", "3a", 0, 0, 0], ["Te", "6c", 0, 0, 0.2163]], "relaxed_in": "r²SCAN+rVV10", "starting_structure": "a calculated one from the Materials Project", "slab": {"atoms": 25, "thickness_A": 16.5, "surface_cell": {"a": 4.26, "b": 10.99, "gamma": 90.0}}}, "ground_state": {"method": "r²SCAN+rVV10", "program": "dft", "energy_above_hull_meV_per_atom": 43, "magnetic_order": "none"}, "notes_on_the_results": {"notes": ["Another cut of this face gives 0.54 J/m².", "The remaining notes are on the crystal's structure and ground state.", "Another structure of this formula, one from OQMD in space group Cc, lies 43 meV per atom below the crystal."]}, "run_times": {"this_property": ["The learned potential PET-OMat, first guess at the structure, which DFT may not use (5 atoms): 9 s on 4 vCPUs (AMD EPYC).", "The learned potential PET-OMat, screening and relaxations of candidate slabs, 4 runs (at most 112 atoms): from 66 s (1 face) to 2.9 min (14 faces) on 16 vCPUs, summing to 7.7 min.", "r²SCAN+rVV10 relaxation in a fixed cell, 6 runs (cell with vacuum): from 5.2 min (25 atoms, 36 k-points, 8 steps) to 89 min (60 atoms, 12 k-points, 12 steps) on 16 vCPUs, summing to 2.6 h.", "r²SCAN+rVV10 single point, 10 runs: from 18 s (5 atoms, 1,404 k-points) to 47 min (60 atoms, 20 k-points, cell with vacuum) on 16 vCPUs, summing to 69 min.", "r²SCAN+rVV10 single point (5 atoms, 1,300 k-points): 59 s on 4 vCPUs (AMD EPYC).", "Together these used 63 vCPU-hours.", "These runs were for 6 cuts of its faces together."]}}